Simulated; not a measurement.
{"formula": "YPd4Sn", "space_group": "C2/m", "property": "relaxed structure and formation energy", "method": {"name": "r²SCAN", "program": "dft", "known_error": "On alloys and other crystals with few anions or none in our tests, it missed measured formation enthalpies by 0.05 eV per atom and volumes by 1.5% on average. Its competing phases and elements may have used any of our builds. Put on one zero, their energies agreed within 0.13 meV per atom in nine of ten, but about one magnetic run in fifty ended in another state."}, "notes": ["A learned potential took the relaxation's first steps, and DFT finished it. No distortion of lower symmetry was looked for, except any that an order of spins or orbitals brings, so the crystal may be unstable against one.", "The values with spin–orbit coupling rest on a further run, with no atom moved. All the others leave it out.", "The hull is built from a list of measured and predicted phases of these elements, in the same method. Most of those were relaxed by a learned potential and then loosely by DFT, which in a few left the potential's cell as it was.", "In our tests the cohesive energies of 22 transition metals missed by 0.4 eV per atom on average, and a compound carries its elements' errors in proportion.", "The states at the Fermi level are averaged over about 0.1 eV.", "A label such as Pd1 counts that element's sites, in the structure's order.", "The formation energy is relative to hcp Y (ferromagnetic in r²SCAN, unlike the real metal; the moments lower that metal by about 40 meV per Y atom), fcc Pd (ferromagnetic in r²SCAN, unlike the real metal; the moments lower that metal by about 10 meV per Pd atom) and grey Sn.", "Our list of phases has no other structure of this formula, so none was compared.", "r²SCAN puts grey tin, the reference for Sn, about 0.1 eV per atom too far below white tin, the metal (against the real difference in Mehl et al., arXiv:2010.07168). So a metal's formation energy can be about 0.1 eV too high for each Sn atom, as our fit to measured intermetallics also finds, with a wide scatter. That changes its energy above the hull only where elemental Sn is a competing phase."], "values": {"formation_energy_eV_per_atom": -0.678, "energy_above_hull_meV_per_atom": 94, "cohesive_energy_eV_per_atom": 4.64, "band_gap_eV": 0.0, "states_at_fermi_level_per_eV_per_atom": 0.37, "unenhanced_sommerfeld_coefficient_mJ_per_K2_per_mol_of_atoms": 0.87, "density_g_per_cm3": 9.91, "volume_Å3_per_atom": 17.68, "magnetic_order": "none", "formation_energy_with_spin_orbit_eV_per_atom": -0.672, "band_gap_with_spin_orbit_eV": 0.0, "states_at_fermi_level_with_spin_orbit_per_eV_per_atom": 0.37, "dimensions_of_bonding": 3, "is_polar": false, "nearest_neighbours_Å": {"Pd–Sn": 2.79, "Y–Pd": 2.87}, "neighbours": {"Y": "10 Pd (4 at 2.87 and 6 at 2.95 Å), 2 Sn at 3.25 Å and 2 Y at 3.66 Å", "Pd1": "2 Sn at 2.81 Å, 7 Pd (6 at 2.90 to 3.05 and 1 at 3.44 Å) and 3 Y at 2.95 Å", "Pd2": "3 Sn (2 at 2.79 and 1 at 3.04 Å), 7 Pd (6 at 2.81 to 3.05 and 1 at 3.44 Å) and 2 Y at 2.87 Å", "Sn": "10 Pd (4 at 2.79, 4 at 2.81 and 2 at 3.04 Å) and 2 Y at 3.25 Å"}, "shortest_distances_of_other_pairs_Å": {"Sn–Sn": 3.66}, "lowest_mixture_of_other_formulas": [{"formula": "YPd3", "space_group": "Pm-3m", "share_of_atoms": 0.444, "formation_energy_eV_per_atom": -0.883, "structure_is_from": "the Materials Project"}, {"formula": "Pd2Sn", "space_group": "Pnma", "share_of_atoms": 0.333, "formation_energy_eV_per_atom": -0.528, "structure_is_from": "the Materials Project"}, {"formula": "YPd2Sn", "space_group": "P6_3/mmc", "share_of_atoms": 0.222, "formation_energy_eV_per_atom": -0.913, "structure_is_by_analogy": true}], "energy_above_that_mixture_meV_per_atom": 94}, "structure": {"cell": {"a": 9.561, "b": 3.661, "c": 6.491, "beta": 110.98}, "sites": [["Y", "2a", 0, 0, 0], ["Pd", "4i", 0.33, 0, 0.1804], ["Pd", "4i", 0.3402, 0, 0.6553], ["Sn", "2c", 0, 0, 0.5]], "relaxed_in": "r²SCAN", "before_relaxation": {"source": "a calculated one from the Alexandria database", "space_group": "C2/m", "cell": {"a": 9.683, "b": 3.644, "c": 6.589, "beta": 110.55}, "sites": [["Y", "2a", 0, 0, 0], ["Pd", "4i", 0.3288, 0, 0.1801], ["Pd", "4i", 0.3417, 0, 0.6538], ["Sn", "2c", 0, 0, 0.5]]}}, "notes_on_the_results": {"notes": ["The YPd₂Sn in the mixture lies 28 meV per atom below a measured form, which is in space group Fm-3m (COD 1523938).", "No lower state came from starting with parallel spins."]}, "run_times": {"relaxation_and_ground_state": ["The learned potential PET-MAD, first guess at the structure, which DFT may not use (6 atoms): 14 s on 4 vCPUs (Intel Xeon).", "r²SCAN single point, 5 runs (6 atoms): from 6 s (288 k-points, light settings) to 37 s (864 k-points) on 4 vCPUs (Intel Xeon), summing to 88 s.", "r²SCAN relaxation, 2 runs (6 atoms, 6 steps): 15 s (400 k-points) and 21 s (864 k-points) on 16 vCPUs (Intel Xeon).", "r²SCAN single point with band energies (6 atoms, 450 k-points, bands at 546 k-points): 15 s on 16 vCPUs (Intel Xeon).", "r²SCAN single point with density of states (6 atoms, 225 k-points, 1,800-point k-mesh for the density of states): 14 s on 16 vCPUs (Intel Xeon).", "r²SCAN+SOC single point with density of states (6 atoms, 225 k-points, 1,800-point k-mesh for the density of states): 69 s on 16 vCPUs (Intel Xeon).", "Together these used 43 vCPU-minutes."]}}